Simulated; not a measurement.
{"formula": "Cu6Au3Ga", "space_group": "P2_1/m", "property": "plasma frequency and Fermi velocity", "method": {"name": "r²SCAN", "program": "The DFT code and BoltzTraP2 26.3.1", "known_error": "In our tests on 28 metals, its plasma frequencies missed the measured ones by 13% in the median and were mostly too high, most of all in the magnets Fe and FeSn, at 1.7 and 2.6 times the measured."}, "notes": ["BoltzTraP2 interpolated the bands from 11810 irreducible k-points. The sums over the Fermi surface are at 300 K, without spin–orbit coupling. The plasma frequency is Drude's, unscreened. All electrons are taken to have one mean free path λ, which isn't calculated. Correlations that make electrons heavier are left out."], "values": {"plasma_frequency_eV": 6.43, "rms_fermi_velocity_1e5_m_per_s": 8.72, "resistivity_times_mean_free_path_1e-16_ohm_m2": 11.0, "lowest_plasma_frequency_eV": 6.2, "highest_plasma_frequency_eV": 6.75, "resistivity_times_mean_free_path_along_best_axis_1e-16_ohm_m2": 9.82, "resistivity_times_mean_free_path_along_worst_axis_1e-16_ohm_m2": 12.0}, "structure": {"cell": {"a": 8.132, "b": 3.905, "c": 8.663, "beta": 95.04}, "sites": [["Cu", "2e", 0.0458, 0.25, 0.3965], ["Cu", "2e", 0.149, 0.25, 0.6964], ["Cu", "2e", 0.2288, 0.25, 0.9916], ["Cu", "2e", 0.4462, 0.25, 0.6024], ["Cu", "2e", 0.659, 0.25, 0.2005], ["Cu", "2e", 0.8689, 0.25, 0.812], ["Au", "2e", 0.3455, 0.25, 0.2974], ["Au", "2e", 0.5526, 0.25, 0.9018], ["Au", "2e", 0.7561, 0.25, 0.496], ["Ga", "2e", 0.9433, 0.25, 0.1148]], "relaxed_in": "r²SCAN", "starting_structure": "a calculated one from the Alexandria database"}, "ground_state": {"method": "r²SCAN", "program": "dft", "energy_above_hull_meV_per_atom": 30, "magnetic_order": "none"}, "notes_on_the_results": {"notes": ["The plasma frequency is 6.75 eV along b, 6.33 along [101] and 6.20 at 3° from [10−1], with a root mean square of 6.43. On their own k-mesh, these sums have 0.28 states per eV and atom at the Fermi level.", "The resistivity times λ is 9.82 × 10⁻¹⁶ Ω m² along b, 11.3 at 4° from c and 12.0 at 4° from the normal to the bc plane, with a harmonic mean of 11.0."]}, "run_times": {"this_property": ["r²SCAN single point with band energies, 46 runs (20 atoms, 180 k-points): from 42 s (bands at 82 k-points) to 3.5 min (bands at 492 k-points) on 16 vCPUs, summing to 79 min.", "BoltzTraP2, band interpolation and Boltzmann transport, 4 runs (20 atoms, 8 bands): from 7 s (82 irreducible k-points) to 17 s (1,513 irreducible k-points) on 4 vCPUs (AMD EPYC), summing to 40 s.", "BoltzTraP2, band interpolation and Boltzmann transport, 2 runs (20 atoms, 8 bands): 57 s (4,318 irreducible k-points) and 6.7 min (11,810 irreducible k-points) on 32 vCPUs (Intel Xeon).", "Together these used 25 vCPU-hours."]}}